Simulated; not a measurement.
{"formula": "RhAs3", "space_group": "Im-3", "property": "relaxed structure and ground state", "method": {"name": "r²SCANh", "program": "dft", "in_general": "The crystal is relaxed with density functional theory in a plane-wave PAW code, using r²SCANh, a hybrid of r²SCAN with a tenth of exact exchange, with spin. DFT starts from a learned potential's guess (PET-MAD or PET-OMat) where that lies near the starting structure, and from the starting structure too where the guess goes far. A few collinear magnetic orders are tried wherever a moment survives, and the relaxation keeps the starting symmetry unless such an order lowers it. All this is at 0 K, for perfectly ordered crystals, without zero-point energy, spin–orbit coupling, a Hubbard U or long-range dispersion forces. Here r²SCAN relaxes each crystal first and searches its magnetic orders. r²SCANh then relaxes it again on a coarser k-mesh, and its energy is corrected to the usual mesh by the change that r²SCAN shows between the two. That leaves an error of about 2 meV per atom in an insulator, and up to 20 in a metal. Where both functionals give a crystal no moments and a gap of over 0.15 eV, and r²SCAN shows that the coarser mesh displaces its structure, that is corrected in the same way."}, "notes": ["r²SCANh began from r²SCAN's result, and ran on a coarser k-mesh. Its energy is corrected to the usual mesh by the change that r²SCAN shows between the two, which in a metal leaves it uncertain by 5 to 20 meV per atom."], "caution": "Some of these results are doubtful; see the notes after them.", "structure": {"cell": {"a": 8.467}, "sites": [["Rh", "8c", 0.25, 0.25, 0.25], ["As", "24g", 0, 0.1456, 0.3487]], "relaxed_in": "r²SCANh", "starting_structure": "a measured one from the Crystallography Open Database", "before_relaxation": {"space_group": "Im-3", "cell": {"a": 8.451}, "sites": [["Rh", "8c", 0.25, 0.25, 0.25], ["As", "24g", 0, 0.1459, 0.3483]]}}, "values": {"volume_Å3_per_atom": 18.97, "density_g_per_cm3": 7.17, "formation_energy_eV_per_atom": -0.556, "magnetic_order": "none"}, "measured": ["Measured at an unlisted temperature: a = 8.451 Å (Acta Chemica Scandinavica A 28, 99, 1974; COD 9015095). The relaxed volume is 0.6% larger. In the measured cell, the relaxed fractional coordinates put every atom within 0.01 Å of its measured place."], "notes_on_the_results": {"notes": ["Relaxed RhAs₃: space group Im-3, 16 atoms in the primitive cell, 18.97 Å³ per atom, 7.17 g/cm³", "Neighbours: Rh has 6 As at 2.44 Å [RhAs₆ octahedron, angles 84 to 96°]. As has 2 Rh at 2.44 Å and 2 As at 2.46 and 2.56 Å.", "Formation energy: −0.556 eV per atom, from fcc Rh (space group Fm-3m) and grey As (space group R-3m).", "Magnetism: no moments. No lower state with moments came from a search in r²SCAN, or from a start with high spins in r²SCANh.", "r²SCAN had relaxed the crystal to 19.19 Å³ per atom.", "Band gap (r²SCANh): not settled. The run ends with no gap, but an unscreened hybrid keeps a slight overlap of bands that its start had, so a gap of a few tenths of an eV isn't ruled out."]}, "run_times": {"this_calculation": ["r²SCAN single point, 6 runs (16 atoms): from 6 s (32 k-points) to 19 s (5×5×5 k-mesh, spin-polarised, light settings) on 4 vCPUs (AMD EPYC), summing to 74 s.", "r²SCAN relaxation (16 atoms, 5×5×5 k-mesh, 4 steps): 6 s on 16 vCPUs (AMD EPYC).", "r²SCANh single point, 3 runs (16 atoms, 32 k-points): from 75 s to 2.4 min (spin-polarised) on 16 vCPUs, summing to 6.0 min.", "r²SCANh relaxation (16 atoms, 32 k-points, 4 steps): 2.7 min on 16 vCPUs (AMD EPYC).", "Together these used 2.4 vCPU-hours."]}}